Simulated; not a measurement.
{"film": "amorphous HfO₂", "guest": "Au", "method": "Plane-wave PAW DFT in our DFT code, at Γ, in fixed periodic cells with one added atom of the guest. Many starts were proposed by a learned potential, and r²SCAN found every structure here, with a cutoff of 330 eV, coarse grids and a held total spin. Energies are single points at those structures, with a free spin and the program's search for lower electronic states, in r²SCAN, r²SCAN+rVV10 and PBEsol at 570 eV, and in HSE06 and DD-PBE0 at 510 eV. (The cutoffs are smooth, and the program's warnings quote their upper ends, 10% higher.) Another method may prefer another site, spin or path than r²SCAN's. DD-PBE0 is PBE0 with 1/ε∞ of exact exchange, here 0.23. A full shell with a wide gap was tested for a magnetic state only in r²SCAN. There is no spin–orbit coupling, and no thermal or zero-point term. A cell's highest filled and lowest empty Kohn–Sham levels are given where they lie at the guest, shifted for its images, which can put them outside the gap.", "cells": "The film is modelled by 6 periodic cells, with no surface, which were chosen from 12 for a low energy and a wide gap. First the learned potential PET-MAD-S 1.6 quenched them from the melt at a median rate of about 70 K/ps, with springs to keep hot anions from pairing. r²SCAN, in an earlier build of our DFT code, then aged each by keeping whichever of over 100 local disturbances lowered it, and r²SCAN+rVV10 relaxed it to zero stress. This record uses 4 of them.", "check_against_measurements": "We found no measured energy of solution or charge level to check these against. Ten ions' bonds in silica, two silicate glasses and As₂Se₃ were a mean of 3.7% from those in X-ray absorption, and mostly too long, which missed our mark of 3%. The measured ions have compensating charges nearby, which these lack, and six are in a glass of another composition.", "known_errors": "Cells scatter by a median 0.14 eV, and in 10 trials another seed's first search moved the stablest energy by a mean of 0.15 eV (each about 6% of a typical one), and at worst by 0.65 eV. In cells four times as large, 9 energies at charge +1 moved by a mean of 0.02 eV (about 1%), 16 at +2 by 0.10 eV (2%), and 10 at higher charges by 0.25 eV (5%), and at worst by 0.53 eV. About a tenth of charged sites have a potential that is centred away from the guest, and can be further off. VASP's r²SCAN, at the same structures, differed from 21 energies of solution by a mean of 0.04 eV (1.5%). A search twice as hard found a site over 0.1 eV lower for 16 of 81 charges, and ended that much higher for 3. Real films have rarer and deeper sites, and other defects, than a few small cells do, and their density may differ.", "film_alone": {"atoms_in_a_cell": {"Hf": 36, "O": 72}, "density_g_per_cm3": 9.71, "r²SCAN_permittivity_at_Γ_as_a_median_of_three_cells": {"static": 19.0, "optical": 4.43}, "gap_at_Γ_eV": {"r²SCAN": 4.46, "r²SCAN+rVV10": 4.43, "PBEsol": 3.91, "HSE06": 5.57, "DD-PBE0": 6.14}}, "definitions": "An energy of solution is that of moving one atom from its own crystal (fcc Au, relaxed in each semilocal method on a dense mesh), or from the vacuum, to the lowest site found in a cell. Any electrons go to or from the middle of that method's gap. A real contact sets another Fermi level, and each eV higher adds the charge × 1 eV, so a negative energy needn't mean that the metal dissolves. A charge is the whole cell's, and needn't be the guest's oxidation state. Its images are corrected by Kumagai and Oba's scheme. Charges from −1 to +3 were tried. A learned potential relaxed over 100 starts in a cell, in its voids and its bonds, and at each charge r²SCAN relaxed the lowest few and some others. In cell 1 r²SCAN also started from low sites found there for Ru, V and Al. In cell 2 r²SCAN also started from low sites found there for Tl, Ag and Sn. In cell 3 r²SCAN also started from low sites found there for Sn, Bi and Pt. In cell 4 r²SCAN also started from low sites found there for Pb, Bi and Nb. The guest replaces no atom, so a slow reaction with the film could end lower. A charge has values only if r²SCAN leaves no loose electron, hole or spin in the film in at least half of the cells, though the film's own bonds may take up or give a pair of electrons. A level under 0 or over the gap lies in a band. Two of the film's atoms count as bonded up to 0.33 Å over their covalent radii's sum, unless both are Si, Ge, B or P and they share two or more N, O or C neighbours. A bond is listed as broken or made only if their distance also changes by over 0.5 Å, and a metal's contacts with metals, Si or Ge aren't listed.", "stablest_charge_at_mid-gap": {"r²SCAN": "+1", "r²SCAN+rVV10": "+1", "PBEsol": "+1", "HSE06": "+1", "DD-PBE0": "+1"}, "its_mean_energy_of_solution_eV": {"from_its_crystal": {"r²SCAN": 1.85, "r²SCAN+rVV10": 1.65, "PBEsol": 1.81}, "from_the_free_atom": {"r²SCAN": -1.57, "r²SCAN+rVV10": -2.17, "PBEsol": -1.92, "HSE06": -1.03, "DD-PBE0": -1.05}}, "references'_moments_μB": {"the_free_atom": 1.0}, "mean_charge_levels_over_the_valence_edge_eV": {"r²SCAN": {"+3/+1": 0.5, "+1/−1": 2.42}, "r²SCAN+rVV10": {"+3/+1": 0.49, "+1/−1": 2.4}, "PBEsol": {"+3/+1": 0.42, "+1/−1": 2.09}, "HSE06": {"+3/+1": 1.22, "+1/−1": 3.27}, "DD-PBE0": {"+3/+1": 1.49, "+1/−1": 3.54}}, "methods_agree_on": {"the_stablest_charge": true, "the_sign_from_its_crystal": true, "the_sign_from_the_free_atom": true}, "by_charge": {"−1": {"mean_from_its_crystal_eV": {"r²SCAN": 2.23, "r²SCAN+rVV10": 2.01, "PBEsol": 2.09}, "mean_from_the_free_atom_eV": {"r²SCAN": -1.2, "r²SCAN+rVV10": -1.81, "PBEsol": -1.65, "HSE06": -0.07, "DD-PBE0": -0.11}, "r²SCAN_lowest_sites": {"cell 1": {"from_its_crystal_eV": 3.11, "charge_correction_in_that_eV": 0.11, "film's_bonds_changed": {"broken": {"Hf–O": 6}, "made": {"Hf–O": 7}}, "neighbours_Å": "Hf 2.78, Hf 2.95", "guest's_Bader_charge_e": -0.61, "cell's_moment_μB": 0, "highest_filled_level": {"over_the_film's_valence_edge_eV": 2.09, "share_on_the_guest": 0.45}, "atoms_within_3.6_Å_of_the_guest_xyz": "O 1.93 -0.87 1.61; O 0.82 -0.83 -2.41; O -1.63 -1.92 1.02; Hf 0.13 -1.59 2.27; O 1.07 2.05 1.68; O 0.12 2.21 -1.86; Hf -1.86 1.93 -1.23; O 3.00 0.18 -0.41; O -1.11 2.91 0.47; O -3.06 0.81 -0.14; Hf 2.43 -1.60 -1.31; Hf 0.88 3.20 -0.17; O -1.67 -2.22 -1.85; O -2.18 0.08 -2.58; Hf 2.89 1.05 1.54; Hf 1.36 1.05 -3.06; Hf -1.10 -3.38 -0.27"}, "cell 2": {"from_its_crystal_eV": 1.4, "charge_correction_in_that_eV": 0.14, "film's_bonds_changed": {"broken": {"Hf–O": 28}, "made": {"Hf–O": 35}}, "neighbours_Å": "Hf 2.76, Hf 2.92, Hf 3.05", "guest's_Bader_charge_e": -0.57, "cell's_moment_μB": 0, "highest_filled_level": {"over_the_film's_valence_edge_eV": 1.36, "share_on_the_guest": 0.47}, "atoms_within_3.6_Å_of_the_guest_xyz": "Hf -0.83 1.77 1.95; O 1.67 -0.39 -2.21; O 2.17 -1.94 -0.11; O -2.36 -0.38 -1.68; Hf -2.19 1.58 -1.11; O -0.17 -2.77 1.00; O -1.22 -0.16 2.71; Hf 3.00 -0.10 -0.54; O -1.18 2.85 0.28; O 2.62 1.70 0.28; O -2.81 0.95 1.06; O 2.71 -0.43 1.64; O -0.54 -2.84 -1.82; Hf 1.63 -2.34 1.89"}, "cell 3": {"from_its_crystal_eV": 2.28, "charge_correction_in_that_eV": 0.12, "film's_bonds_changed": {"broken": {"Hf–O": 1}, "made": {"Hf–O": 1}}, "neighbours_Å": "O 2.38, O 2.46, Hf 2.71, Hf 2.72", "guest's_Bader_charge_e": -0.6, "cell's_moment_μB": 0, "highest_filled_level": {"over_the_film's_valence_edge_eV": 1.39, "share_on_the_guest": 0.37}, "atoms_within_3.6_Å_of_the_guest_xyz": "O -1.88 0.08 1.46; O -0.48 -2.40 -0.20; Hf 2.57 0.27 -0.82; Hf 0.36 2.70 -0.05; O -0.58 -1.09 -2.69; O -2.61 0.93 -1.14; O 1.31 1.73 -2.09; O 0.13 2.19 2.15; Hf -2.29 -1.90 0.80; O 2.27 2.07 0.34; Hf 0.68 -2.49 -1.84; O 2.17 -2.32 -0.36; O -0.50 -2.29 2.23; Hf -0.87 0.60 3.07; O 1.92 -0.76 -2.58; O 3.10 -0.09 1.16; O 1.02 -0.01 3.23; Hf 2.22 1.36 2.30; Hf 0.35 0.63 -3.49"}, "cell 4": {"from_its_crystal_eV": 2.13, "charge_correction_in_that_eV": 0.14, "film's_bonds_changed": {"broken": {"Hf–O": 10}, "made": {"Hf–O": 16}}, "neighbours_Å": "O 2.60, Hf 2.67, Hf 2.87, Hf 3.32", "guest's_Bader_charge_e": -0.57, "cell's_moment_μB": 0, "highest_filled_level": {"over_the_film's_valence_edge_eV": 1.29, "share_on_the_guest": 0.43}, "atoms_within_3.6_Å_of_the_guest_xyz": "O 0.26 0.75 2.47; Hf 0.44 -1.17 -2.37; O -2.09 1.31 1.08; Hf 1.19 -1.34 2.24; O -0.99 -2.41 -1.55; O 2.53 1.63 -0.45; O 2.62 0.08 1.80; O -0.96 0.17 -3.04; O 2.58 -0.46 -1.90; O -2.58 -1.18 1.72; Hf -2.35 -2.35 0.02; O 2.35 -2.21 0.84; Hf -1.62 0.28 2.91; Hf -1.63 3.03 0.17; O -0.79 -3.26 1.08; Hf 3.50 -0.59 0.11; O -3.42 -0.78 -0.80"}}}, "0": {"mean_from_its_crystal_eV": {"r²SCAN": 2.49, "r²SCAN+rVV10": 2.28, "PBEsol": 2.48}, "mean_from_the_free_atom_eV": {"r²SCAN": -0.94, "r²SCAN+rVV10": -1.54, "PBEsol": -1.25, "HSE06": -0.11, "DD-PBE0": -0.14}, "r²SCAN_lowest_sites": {"cell 1": {"from_its_crystal_eV": 3.06, "film's_bonds_changed": {"broken": {"Hf–O": 6}, "made": {"Hf–O": 6}}, "neighbours_Å": "O 2.55, O 2.59, O 2.60, Hf 2.83, Hf 2.99", "guest's_Bader_charge_e": -0.1, "cell's_moment_μB": 1.0, "guest's_Hirshfeld_moment_μB": 0.43, "highest_filled_level": {"over_the_film's_valence_edge_eV": 1.87, "share_on_the_guest": 0.43}, "lowest_empty_level": {"over_the_film's_valence_edge_eV": 2.54, "share_on_the_guest": 0.44}, "atoms_within_3.6_Å_of_the_guest_xyz": "O 0.81 -0.80 -2.29; O 1.90 -0.87 1.53; O -1.53 -1.87 0.96; O 1.02 1.93 1.56; Hf 0.17 -1.64 2.30; O 0.15 2.15 -1.84; Hf -1.85 1.97 -1.28; O 2.95 0.22 -0.46; O -2.94 0.78 -0.16; O -1.09 2.93 0.42; Hf 2.50 -1.62 -1.34; O -1.63 -2.21 -1.86; Hf 0.91 3.23 -0.21; O -2.15 0.09 -2.62; Hf 2.92 1.06 1.52; Hf 1.42 1.04 -3.07; Hf -1.07 -3.40 -0.30; O -2.12 1.32 2.58"}, "cell 2": {"from_its_crystal_eV": 1.88, "film's_bonds_changed": {"broken": {"Hf–O": 29}, "made": {"Hf–O": 34}}, "neighbours_Å": "O 2.27, Hf 3.05", "guest's_Bader_charge_e": -0.08, "cell's_moment_μB": 1.0, "guest's_Hirshfeld_moment_μB": 0.4, "highest_filled_level": {"over_the_film's_valence_edge_eV": 1.35, "share_on_the_guest": 0.43}, "lowest_empty_level": {"over_the_film's_valence_edge_eV": 2.29, "share_on_the_guest": 0.42}, "atoms_within_3.6_Å_of_the_guest_xyz": "O -1.86 0.01 -1.30; O 0.27 -2.35 1.14; Hf -1.79 2.02 -0.97; O -0.72 0.20 2.78; O 2.09 0.02 -2.03; O -0.11 -2.46 -1.67; O -2.36 1.39 1.26; O 2.62 -1.56 0.03; Hf -0.39 2.18 2.10; O -0.67 3.20 0.38; Hf 3.44 0.27 -0.38; Hf 1.12 -1.49 -2.97; Hf 2.09 -1.97 2.04; O 2.91 2.04 0.41; O 3.12 -0.04 1.79"}, "cell 3": {"from_its_crystal_eV": 2.42, "film's_bonds_changed": "none", "neighbours_Å": "O 2.44, O 2.49, Hf 2.91", "guest's_Bader_charge_e": -0.04, "cell's_moment_μB": 1.0, "guest's_Hirshfeld_moment_μB": 0.42, "highest_filled_level": {"over_the_film's_valence_edge_eV": 2.17, "share_on_the_guest": 0.42}, "lowest_empty_level": {"over_the_film's_valence_edge_eV": 2.93, "share_on_the_guest": 0.43}, "atoms_within_3.6_Å_of_the_guest_xyz": "O 0.82 0.65 -2.20; O -1.47 -1.28 1.56; O 1.09 -2.26 0.80; O -2.06 -0.86 -1.74; Hf -2.26 1.19 -1.40; O -1.05 1.26 2.47; Hf 1.21 2.37 -1.33; O 0.87 2.91 0.69; O 2.85 1.58 -0.28; O 1.53 0.82 2.79; Hf -2.78 -1.77 0.09; O -0.82 2.66 -1.76; O -3.37 0.25 0.04; O -1.48 -3.10 -0.78; Hf 0.28 -2.19 2.77"}, "cell 4": {"from_its_crystal_eV": 2.58, "film's_bonds_changed": {"broken": {"Hf–O": 11}, "made": {"Hf–O": 12}}, "neighbours_Å": "O 2.18, Hf 2.88, Hf 3.14", "guest's_Bader_charge_e": -0.08, "cell's_moment_μB": 1.0, "guest's_Hirshfeld_moment_μB": 0.5, "highest_filled_level": {"over_the_film's_valence_edge_eV": 1.77, "share_on_the_guest": 0.48}, "lowest_empty_level": {"over_the_film's_valence_edge_eV": 2.86, "share_on_the_guest": 0.49}, "atoms_within_3.6_Å_of_the_guest_xyz": "O 1.36 -1.08 -1.31; O 0.61 2.56 0.96; O -0.95 -2.68 -0.34; Hf 1.11 2.43 -1.09; O -0.90 -1.68 2.26; Hf -2.65 -0.97 1.38; Hf 0.15 -2.49 -2.00; O -3.17 0.71 0.37; O 3.15 -0.84 0.65; O -0.41 -0.78 -3.21; O -0.32 2.37 -2.47; O 1.18 -3.08 1.05; O 3.00 1.72 -0.60; Hf 3.17 -0.23 -1.49"}}}, "+1": {"mean_from_its_crystal_eV": {"r²SCAN": 1.85, "r²SCAN+rVV10": 1.65, "PBEsol": 1.81}, "mean_from_the_free_atom_eV": {"r²SCAN": -1.57, "r²SCAN+rVV10": -2.17, "PBEsol": -1.92, "HSE06": -1.03, "DD-PBE0": -1.05}, "r²SCAN_lowest_sites": {"cell 1": {"from_its_crystal_eV": 2.76, "charge_correction_in_that_eV": 0.02, "film's_bonds_changed": {"broken": {"Hf–O": 8}, "made": {"Hf–O": 7}}, "neighbours_Å": "O 2.06, O 2.11, O 2.46", "guest's_Bader_charge_e": 0.41, "cell's_moment_μB": 0, "highest_filled_level": {"over_the_film's_valence_edge_eV": 0.61, "share_on_the_guest": 0.5}, "atoms_within_3.6_Å_of_the_guest_xyz": "O 1.64 -1.16 0.46; O -2.00 0.62 -0.28; O -1.01 -2.07 0.87; O 1.61 1.84 1.36; Hf -1.27 1.98 -1.58; Hf 0.70 -1.83 2.13; O 1.36 -0.86 -2.44; O -0.53 2.90 0.17; O 0.71 2.08 -2.04; O -1.10 -2.28 -1.98; O -1.59 0.01 -2.84; O -1.59 1.31 2.53; Hf -2.86 -1.26 -1.32; Hf 1.50 3.13 -0.40; O 0.31 -0.22 3.50; O 3.47 0.30 -0.50; Hf 0.07 2.46 2.58; Hf -0.54 -3.52 -0.44; Hf 2.99 -1.53 -1.27"}, "cell 2": {"from_its_crystal_eV": 1.61, "charge_correction_in_that_eV": 0.05, "film's_bonds_changed": {"broken": {"Hf–O": 30}, "made": {"Hf–O": 35}}, "neighbours_Å": "O 2.00, O 2.04, O 2.60", "guest's_Bader_charge_e": 0.42, "cell's_moment_μB": 0, "highest_filled_level": {"over_the_film's_valence_edge_eV": 0.23, "share_on_the_guest": 0.51}, "atoms_within_3.6_Å_of_the_guest_xyz": "O -1.21 0.92 -1.30; O 0.94 -1.41 1.12; O 0.57 -1.75 -1.83; O -0.01 1.10 2.70; O -2.79 -0.41 1.01; O -1.68 2.28 1.19; Hf -1.88 0.52 2.59; Hf -1.19 2.93 -1.03; O 3.26 -0.71 -0.03; Hf -3.32 0.41 -0.77; O -1.69 -3.01 -0.31; O 2.69 0.87 -2.07; Hf 1.65 -3.06 -0.64; O -1.69 -1.62 2.69; Hf 1.76 -0.64 -3.05"}, "cell 3": {"from_its_crystal_eV": 1.34, "charge_correction_in_that_eV": 0.06, "film's_bonds_changed": "none", "neighbours_Å": "O 2.01, O 2.02, Hf 3.20", "guest's_Bader_charge_e": 0.44, "cell's_moment_μB": 0, "highest_filled_level": {"over_the_film's_valence_edge_eV": 0.23, "share_on_the_guest": 0.5}, "atoms_within_3.6_Å_of_the_guest_xyz": "O -0.06 1.34 -1.50; O 0.16 -1.54 1.30; O 2.10 -1.86 -0.59; O -2.77 -0.09 -1.05; O 1.92 2.30 0.28; O -0.08 -0.90 -3.00; Hf -1.83 -1.55 -2.12; O -0.24 -2.93 -1.38; O -2.40 -0.60 2.13; Hf 0.30 3.15 -0.78; Hf 2.27 -2.09 1.50; O -2.43 -2.46 -0.24; Hf -0.77 -3.37 0.65; O 2.43 -0.29 -2.54; Hf 0.89 0.96 -3.34"}, "cell 4": {"from_its_crystal_eV": 1.7, "charge_correction_in_that_eV": 0.05, "film's_bonds_changed": {"broken": {"Hf–O": 8}, "made": {"Hf–O": 9}}, "neighbours_Å": "O 2.02, O 2.03, Hf 2.75", "guest's_Bader_charge_e": 0.41, "cell's_moment_μB": 0, "atoms_within_3.6_Å_of_the_guest_xyz": "O -0.83 -1.14 -1.44; O 0.81 1.40 1.23; O -2.71 -0.08 0.09; Hf 1.60 0.79 -2.09; O 0.77 2.44 -1.21; O -0.50 -2.64 1.18; Hf -0.20 2.97 0.46; O 1.81 -1.41 -2.00; O -1.47 -0.73 2.68; Hf -2.43 -1.81 1.14; O 1.72 -0.49 2.79; O -1.96 2.46 1.31; Hf 0.22 -1.88 2.95; Hf 0.23 -2.61 -2.40"}}}, "+2": {"mean_from_its_crystal_eV": {"r²SCAN": 3.67, "r²SCAN+rVV10": 3.45, "PBEsol": 3.55}, "mean_from_the_free_atom_eV": {"r²SCAN+rVV10": -0.37, "PBEsol": -0.18, "HSE06": 0.71, "DD-PBE0": 0.7}, "r²SCAN_lowest_sites": {"cell 1": {"from_its_crystal_eV": 4.3, "charge_correction_in_that_eV": 0.24, "film's_bonds_changed": {"broken": {"Hf–O": 8}, "made": {"Hf–O": 6}}, "neighbours_Å": "O 2.02, O 2.10, O 2.24, O 2.50", "guest's_Bader_charge_e": 0.79, "cell's_moment_μB": 1.0, "guest's_Hirshfeld_moment_μB": 0.46, "highest_filled_level": {"over_the_film's_valence_edge_eV": -0.01, "share_on_the_guest": 0.37}, "lowest_empty_level": {"over_the_film's_valence_edge_eV": 0.93, "share_on_the_guest": 0.46}, "atoms_within_3.6_Å_of_the_guest_xyz": "O 1.66 -1.10 0.36; O -1.97 0.61 -0.42; O -0.97 -1.92 0.61; O 1.46 1.72 1.06; Hf 0.71 -1.85 2.03; Hf -1.33 1.98 -1.75; O -0.57 2.92 -0.02; O 1.32 -0.83 -2.58; O 0.65 2.04 -2.19; O -1.62 1.33 2.33; O -1.14 -2.25 -2.17; O 0.26 -0.23 3.33; O -1.62 0.04 -3.01; Hf 0.01 2.50 2.37; Hf -2.91 -1.25 -1.52; O 3.44 0.33 -0.70; Hf 1.45 3.19 -0.64"}, "cell 2": {"from_its_crystal_eV": 3.34, "charge_correction_in_that_eV": 0.26, "film's_bonds_changed": {"broken": {"Hf–O": 30}, "made": {"Hf–O": 34}}, "neighbours_Å": "O 1.99, O 2.02, O 2.22", "guest's_Bader_charge_e": 0.83, "cell's_moment_μB": 1.0, "guest's_Hirshfeld_moment_μB": 0.5, "lowest_empty_level": {"over_the_film's_valence_edge_eV": 0.66, "share_on_the_guest": 0.49}, "atoms_within_3.6_Å_of_the_guest_xyz": "O -1.16 1.05 -1.23; O 0.95 -1.35 1.16; O 0.52 -1.44 -1.60; O -2.63 -0.30 0.99; O 0.02 1.14 2.63; O -1.66 2.39 1.23; O 3.26 -0.60 0.04; Hf -1.89 0.63 2.66; O -1.70 -2.89 -0.25; Hf 1.68 -2.92 -0.54; Hf -1.20 3.07 -0.97; Hf -3.33 0.53 -0.72; O 2.69 1.00 -2.01; Hf 1.78 -0.50 -3.03; O -1.67 -1.52 2.75; O -2.94 -1.27 -1.57; Hf -1.38 -2.37 -2.32"}, "cell 3": {"from_its_crystal_eV": 3.33, "charge_correction_in_that_eV": 0.28, "film's_bonds_changed": "none", "neighbours_Å": "O 1.99, O 2.02, O 2.33", "guest's_Bader_charge_e": 0.83, "cell's_moment_μB": 1.0, "guest's_Hirshfeld_moment_μB": 0.48, "highest_filled_level": {"over_the_film's_valence_edge_eV": -0.24, "share_on_the_guest": 0.33}, "lowest_empty_level": {"over_the_film's_valence_edge_eV": 0.7, "share_on_the_guest": 0.47}, "atoms_within_3.6_Å_of_the_guest_xyz": "O 0.10 1.38 -1.43; O 0.21 -1.49 1.35; O -2.22 0.02 -0.73; O 2.14 -1.71 -0.49; O 0.00 -0.87 -2.92; O 1.98 2.30 0.36; Hf -1.73 -1.57 -2.06; O -0.15 -2.91 -1.31; O -2.29 -0.57 2.23; Hf 0.40 3.22 -0.69; O -2.36 -2.46 -0.20; Hf 2.36 -2.06 1.57; Hf -0.69 -3.37 0.72; O 2.51 -0.28 -2.50; Hf 1.00 0.99 -3.30; Hf 1.54 -2.18 -2.39"}, "cell 4": {"charge_correction_in_that_eV": 0.25, "film's_bonds_changed": {"broken": {"Hf–O": 8}, "made": {"Hf–O": 9}}, "neighbours_Å": "O 1.99, O 2.04, O 2.31, Hf 2.91", "guest's_Bader_charge_e": 0.69, "cell's_moment_μB": 1.0, "guest's_Hirshfeld_moment_μB": 0.37, "lowest_empty_level": {"over_the_film's_valence_edge_eV": 0.44, "share_on_the_guest": 0.37}, "atoms_within_3.6_Å_of_the_guest_xyz": "O -0.63 -1.13 -1.51; O 0.90 1.31 1.28; O -2.30 -0.07 0.14; O 0.98 2.32 -1.13; O -0.21 -2.65 1.18; Hf 1.87 0.75 -2.10; Hf 0.02 2.98 0.53; O -1.22 -0.79 2.72; O 2.03 -1.40 -1.92; Hf -2.17 -1.93 1.20; O -1.74 2.46 1.35; O 1.96 -0.53 2.78; Hf -2.77 -1.11 -1.85; Hf -2.96 1.98 -0.34; Hf 0.48 -1.93 2.98; O -2.71 0.95 -2.16"}}}, "+3": {"mean_from_its_crystal_eV": {"r²SCAN": 5.31, "r²SCAN+rVV10": 5.1, "PBEsol": 4.88}, "mean_from_the_free_atom_eV": {"r²SCAN": 1.89, "r²SCAN+rVV10": 1.28, "PBEsol": 1.15, "HSE06": 2.1, "DD-PBE0": 2.12}, "r²SCAN_lowest_sites": {"cell 1": {"from_its_crystal_eV": 6.08, "charge_correction_in_that_eV": 0.62, "film's_bonds_changed": {"broken": {"Hf–O": 9}, "made": {"Hf–O": 6}}, "neighbours_Å": "O 1.96, O 2.04, O 2.08, O 2.09", "guest's_Bader_charge_e": 1.1, "cell's_moment_μB": 0, "lowest_empty_level": {"over_the_film's_valence_edge_eV": 0.99, "share_on_the_guest": 0.39}, "atoms_within_3.6_Å_of_the_guest_xyz": "O 1.66 -1.01 0.30; O -0.94 -1.80 0.22; O -1.91 0.60 -0.56; O 1.21 1.57 0.65; Hf 0.66 -1.91 1.88; O -1.70 1.33 2.10; O -0.65 3.00 -0.33; Hf -1.42 1.95 -1.99; O 0.17 -0.27 3.12; O 1.26 -0.86 -2.81; O 0.55 2.02 -2.46; Hf -0.10 2.52 2.13; O 3.36 0.30 -0.98; O -1.21 -2.31 -2.47"}, "cell 2": {"from_its_crystal_eV": 4.68, "charge_correction_in_that_eV": 0.79, "film's_bonds_changed": {"broken": {"Hf–O": 12}, "made": {"Hf–O": 15}}, "neighbours_Å": "O 1.92, O 1.96, O 1.98, O 2.01", "guest's_Bader_charge_e": 1.2, "cell's_moment_μB": 0, "lowest_empty_level": {"over_the_film's_valence_edge_eV": 1.88, "share_on_the_guest": 0.4}, "atoms_within_3.6_Å_of_the_guest_xyz": "O -1.85 0.33 0.40; O 0.27 -0.70 1.81; O 1.85 -0.46 -0.52; O 0.05 1.00 -1.74; Hf 2.09 1.69 -1.00; O 2.21 1.30 1.30; O -1.47 -2.52 0.21; Hf 2.44 -0.65 1.74; O -0.26 -2.12 -2.29; Hf -3.02 -1.22 -0.33; Hf -1.78 1.87 -2.11; Hf 1.63 -1.26 -2.70; O -2.62 -0.15 -2.15; O 1.73 -2.64 1.31; Hf -0.32 -3.00 1.91"}, "cell 3": {"from_its_crystal_eV": 5.44, "charge_correction_in_that_eV": 0.73, "film's_bonds_changed": "none", "neighbours_Å": "O 1.95, O 1.96, O 2.00, O 2.06", "guest's_Bader_charge_e": 1.13, "cell's_moment_μB": 0, "lowest_empty_level": {"over_the_film's_valence_edge_eV": 1.51, "share_on_the_guest": 0.4}, "atoms_within_3.6_Å_of_the_guest_xyz": "O -0.51 0.53 -1.81; O 1.64 0.94 -0.53; O 0.90 -0.35 1.76; O -1.82 -0.50 0.84; Hf 0.25 2.63 -1.50; Hf 2.03 1.68 1.52; O 1.06 -2.25 -1.81; Hf -0.81 -1.11 2.78; O 0.60 3.04 0.51; Hf 0.47 -0.76 -3.15; Hf -3.08 1.30 0.40; O -1.12 -2.75 1.60; O -1.96 2.56 -1.00; O -3.16 0.14 -1.37; Hf -2.52 -2.43 0.02; O -1.98 2.37 1.75"}, "cell 4": {"from_its_crystal_eV": 5.06, "charge_correction_in_that_eV": 0.7, "film's_bonds_changed": "none", "neighbours_Å": "O 1.94, O 2.00, O 2.01, O 2.10", "guest's_Bader_charge_e": 1.15, "cell's_moment_μB": 0, "lowest_empty_level": {"over_the_film's_valence_edge_eV": 1.61, "share_on_the_guest": 0.4}, "atoms_within_3.6_Å_of_the_guest_xyz": "O 0.84 -0.68 -1.61; O 0.42 -1.70 0.95; O -0.94 0.53 1.70; O -0.36 1.83 -0.96; Hf -0.47 2.47 1.05; O -2.45 -1.45 0.01; Hf 1.77 -2.36 -0.74; O -2.61 1.62 0.14; O -0.11 -3.17 -1.07; O 1.24 0.16 3.12; Hf -3.13 -0.01 1.38; Hf -1.43 -3.14 0.51; O 1.34 2.98 1.49"}}}}, "doubts": ["Some of these results are doubtful; see the notes after them."], "notes_on_the_results": {"doubts": ["At charge −1 in cell 2, the film ends 1.27 eV lower in r²SCAN once the guest is taken out again, and that gain isn't counted.", "At charge −1 in cell 3, the film ends 0.08 eV lower in r²SCAN once the guest is taken out again, and that gain isn't counted.", "At charge 0 in cell 2, the film ends 1.27 eV lower in r²SCAN once the guest is taken out again, and that gain isn't counted.", "At charge +1 in cell 2, the film ends 1.27 eV lower in r²SCAN once the guest is taken out again, and that gain isn't counted.", "At charge +2 in cell 2, the film ends 1.27 eV lower in r²SCAN once the guest is taken out again, and that gain isn't counted.", "At charge +3 in cell 2, a site that was lower only by the film's own settling was passed over.", "At charge +3 in cell 2, the film ends 0.40 eV lower in r²SCAN once the guest is taken out again, and that gain isn't counted."]}, "run_times": ["the guest's starting places, by geometry alone, 4 runs: 8 s each on 4 vCPUs (AMD EPYC).", "relaxations with a learned potential, and not DFT, 40 runs (109 atoms): 4 to 20 s each on one shared H100.", "relaxations at each charge, in r²SCAN at the searches' cutoff, in our DFT code, 4 runs (109 atoms): 112 to 143 s each on one H100.", "relaxations at each charge, in r²SCAN at the searches' cutoff, in our DFT code, 23 runs (109 atoms): 178 to 1,561 s each on 4 vCPUs (AMD EPYC, AMD EPYC 9755).", "single points in r²SCAN, then r²SCAN+rVV10, then PBEsol, with the search for lower states, in our DFT code, 24 runs (108 to 109 atoms): 116 to 511 s each on 8 vCPUs (AMD EPYC, AMD EPYC 9755, Intel Xeon 6975P-C).", "single points in HSE06, then DD-PBE0, with the search for lower states, in our DFT code, 4 runs (108 atoms): 16 to 25 s each on one H200.", "relaxations of the film with the guest taken out, in r²SCAN at the searches' cutoff, in our DFT code, 15 runs (108 atoms): 86 to 797 s each on 4 vCPUs (AMD EPYC, AMD EPYC 9755).", "single points in r²SCAN, with the search for lower states, in our DFT code, 15 runs (108 atoms): 91 to 635 s each on 8 vCPUs (AMD EPYC, AMD EPYC 9755, Intel Xeon, Intel Xeon 6975P-C).", "single points in HSE06, then DD-PBE0, with the search for lower states, in our DFT code, 20 runs (109 atoms): 19 to 50 s each on one H100.", "the free atom in r²SCAN, in our DFT code (1 atoms): 26 s on 8 vCPUs (AMD EPYC).", "the free atom in r²SCAN+rVV10, in our DFT code (1 atoms): 33 s on 8 vCPUs (AMD EPYC).", "the free atom in PBEsol, in our DFT code (1 atoms): 16 s on 8 vCPUs (AMD EPYC).", "the free atom in HSE06, in our DFT code (1 atoms): 22 s on 8 vCPUs (AMD EPYC).", "the free atom in DD-PBE0, in our DFT code (1 atoms): 39 s on 8 vCPUs (AMD EPYC 9755).", "the guest's own crystal, relaxed in r²SCAN, in our DFT code (1 atoms): 10 s on 8 vCPUs (AMD EPYC).", "the guest's own crystal, relaxed in r²SCAN+rVV10, in our DFT code (1 atoms): 11 s on 8 vCPUs (AMD EPYC).", "the guest's own crystal, relaxed in PBEsol, in our DFT code (1 atoms): 8 s on 8 vCPUs (AMD EPYC)."]}